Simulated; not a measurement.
{"formula": "Sr2Rh5Ge4", "space_group": "Fmmm", "property": "electric field gradients and quadrupole couplings", "method": {"name": "r²SCAN", "program": "dft", "known_error": "In our tests on 74 crystals, 83 quadrupole couplings of various elements lay typically 10% from the measured ones, and within 25% four times in five, though small ones can be far off."}, "notes": ["The gradients are for atoms at rest. Vzz is the tensor's principal value of largest size. A coupling is the size of eQVzz/h, for the isotope's tabulated quadrupole moment Q (Stone, IAEA, INDC(NDS)-0833, 2021). A site's number counts its element's sites in the structure's order."], "caution": "Some of these results are doubtful; see the notes after them.", "structure": {"cell": {"a": 5.787, "b": 10.108, "c": 14.215}, "sites": [["Sr", "8i", 0, 0, 0.3703], ["Rh", "4a", 0, 0, 0], ["Rh", "8e", 0.25, 0.25, 0], ["Rh", "8f", 0.25, 0.25, 0.25], ["Ge", "16m", 0, 0.1614, 0.1284]], "relaxed_in": "r²SCAN", "starting_structure": "a calculated one from the Alexandria database"}, "values": {"sites": {"Sr": {"Vzz_1e21_V_per_m2": 4.83, "asymmetry": 0.76, "isotope": "87Sr", "quadrupole_coupling_size_MHz": 35.6, "highest_NQR_line_MHz": 5.65}, "Rh1": {"Vzz_1e21_V_per_m2": -2.44, "asymmetry": 0.15}, "Rh2": {"Vzz_1e21_V_per_m2": 4.69, "asymmetry": 0.36}, "Rh3": {"Vzz_1e21_V_per_m2": -3.85, "asymmetry": 0.21}, "Ge": {"Vzz_1e21_V_per_m2": -10.4, "asymmetry": 0.72, "Vzz_axis": "at 37° to its shortest bond (to Rh)", "isotope": "73Ge", "quadrupole_coupling_size_MHz": 49.4, "highest_NQR_line_MHz": 7.87}}}, "ground_state": {"method": "r²SCAN", "program": "dft", "energy_above_hull_meV_per_atom": 46, "magnetic_order": "none"}, "notes_on_the_results": {"notes": ["By Löwdin's projections, Ge's p orbital along the axis of Vzz holds 0.99 electrons, and the two across it 0.89 each on average. These counts move charge from anions to cations, so they compare only between sites with like neighbours, and to about 0.03 electron. In our tests an imbalance of under 0.2 electron followed the gradient poorly.", "At Sr, Rh1, Rh2 and Rh3, a coarser mesh of k-points may change the gradient by up to a quarter, or by 0.04 × 10²¹ V/m² where it is small."]}, "run_times": {"this_property": ["r²SCAN single point with electric field gradients, 2 runs (11 atoms): 10 s (480 k-points) and 16 s (1,152 k-points) on 16 vCPUs (AMD EPYC).", "r²SCAN single point (11 atoms, 480 k-points): 19 s on 16 vCPUs (AMD EPYC).", "Together these used 12 vCPU-minutes."]}}